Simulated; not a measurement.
{"series": "A free film of polar orthorhombic (Pca2₁) HfO2 with (011) faces, 8 layers of cations thick, at its crystal's own lattice, with both faces ended alike", "what_changes": "the ending", "about": "These values are gathered from the members' own records, and the series may have further members that aren't given here. A pair of members is compared in the methods that have both. The methods disagree on it if two put it in opposite orders, each by more than any stated margin, and it's otherwise too close to tell if one is within that margin. Signs are counted likewise. A percentage is null where the mean size is within the margin. Agreement between methods doesn't show that they're right.", "quantities": [{"quantity": "the film's gap, in eV", "methods_and_checks": [{"for": ["bare"], "about": "Single points, in VASP unless another code is named, on r²SCAN+rVV10 structures that the learned potential PET-MAD searched, at 0 K with static nuclei. One-shot HSE06 is HSE06's energy and levels on r²SCAN+rVV10's orbitals, without self-consistency. The crystals' ionisation energies in HSE06, one-shot or self-consistent, against 9 from photoemission on oxides and GaN: 7% off on average (our mark is 10%), and 3 are too large in size; the changes between them are 71% off (mark 50%), and 24 of 27 go the right way. This missed our marks. A search with twice the effort, from another seed, found a lower form, by over 0.02 J/m², in 0 of 40 bare films that keep their phase. The largest gain was 0.00 J/m², or 0% of their mean surface energy. The records give the forms so found, but a film with no such start may have missed as much. One-shot gaps are wider than self-consistent ones by 10% in TiO2, 32% in CeO2, and within 5% of them in our other compounds that had both."}, {"for": ["1 × (H2O taken up) on each face", "2 × (H2O taken up) on each face", "3 × (H2O taken up) on each face", "4 × (H2O taken up) on each face", "5 × (H2O taken up) on each face", "1 × (HF taken up) on each face", "3 × (HF taken up) on each face", "1 × (HCl taken up) on each face", "3 × (HCl taken up) on each face", "1 × (NH3 taken up) on each face", "3 × (NH3 taken up) on each face", "1 × (O replaced by NH) on each face", "3 × (O replaced by NH) on each face"], "about": "Single points, in VASP unless another code is named, on r²SCAN+rVV10 structures that the learned potential PET-MAD searched, at 0 K with static nuclei. One-shot HSE06 is HSE06's energy and levels on r²SCAN+rVV10's orbitals, without self-consistency. The crystals' ionisation energies in HSE06, one-shot or self-consistent, against 9 from photoemission on oxides and GaN: 7% off on average (our mark is 10%), and 3 are too large in size; the changes between them are 71% off (mark 50%), and 24 of 27 go the right way. This missed our marks. A search with twice the effort, from another seed, found a lower form, by over 0.02 J/m², in 3 of 34 films with an ending or moved ions that keep their phase. The largest gain was 0.09 J/m², or 8% of their mean surface energy. The records give the forms so found, but a film with no such start may have missed as much. With hydrogen on the faces, the levels depend on which of several nearly tied arrangements is lowest. In 33 of our first 94 watered films with several forms, those within 0.1 eV of each other differed by over 0.5 eV in the vacuum's step, and by up to 1.9 eV, or 30% of an ionisation energy. One-shot gaps are wider than self-consistent ones by 10% in TiO2, 32% in CeO2, and within 5% of them in our other compounds that had both."}, {"for": ["1 × (O replaced by 2 F) on each face", "2 × (O replaced by 2 F) on each face", "3 × (O replaced by 2 F) on each face", "1 × (O replaced by 2 Cl) on each face", "1 × (3 O replaced by 2 N) on each face", "1 × (O added as a peroxide) on each face", "3 × (O added as a peroxide) on each face"], "about": "Single points, in VASP unless another code is named, on r²SCAN+rVV10 structures that the learned potential PET-MAD searched, at 0 K with static nuclei. One-shot HSE06 is HSE06's energy and levels on r²SCAN+rVV10's orbitals, without self-consistency. The crystals' ionisation energies in HSE06, one-shot or self-consistent, against 9 from photoemission on oxides and GaN: 7% off on average (our mark is 10%), and 3 are too large in size; the changes between them are 71% off (mark 50%), and 24 of 27 go the right way. This missed our marks. A search with twice the effort, from another seed, found a lower form, by over 0.02 J/m², in 3 of 34 films with an ending or moved ions that keep their phase. The largest gain was 0.09 J/m², or 8% of their mean surface energy. The records give the forms so found, but a film with no such start may have missed as much. One-shot gaps are wider than self-consistent ones by 10% in TiO2, 32% in CeO2, and within 5% of them in our other compounds that had both."}], "members": [{"member": "bare", "note": "A film that we count as having left this phase is 0.36 J/m² lower in r²SCAN+rVV10. Its faces have over 11 μC/cm² of uncancelled charge. Any faces with which it leaves its phase are passed over, so its faces needn't be those that it has at other thicknesses.", "r²SCAN+rVV10": 2.67, "one-shot HSE06": 3.68, "HSE06": 3.44}, {"member": "1 × (H2O taken up) on each face", "note": "A film that we count as having left this phase is 0.11 J/m² lower in r²SCAN+rVV10. Its faces have over 11 μC/cm² of uncancelled charge. Any faces with which it leaves its phase are passed over, so its faces needn't be those that it has at other thicknesses. The bare film that its change counts from is only metastable, 0.36 J/m² over one that has left the phase, in r²SCAN+rVV10.", "r²SCAN+rVV10": 3.14, "one-shot HSE06": 4.37}, {"member": "2 × (H2O taken up) on each face", "note": "Its faces have over 11 μC/cm² of uncancelled charge. The bare film that its change counts from is only metastable, 0.36 J/m² over one that has left the phase, in r²SCAN+rVV10.", "r²SCAN+rVV10": 3.01, "one-shot HSE06": 3.87}, {"member": "3 × (H2O taken up) on each face", "note": "Its faces have over 11 μC/cm² of uncancelled charge. The bare film that its change counts from is only metastable, 0.36 J/m² over one that has left the phase, in r²SCAN+rVV10.", "r²SCAN+rVV10": 3.1, "one-shot HSE06": 4.39}, {"member": "4 × (H2O taken up) on each face", "note": "Its faces have over 11 μC/cm² of uncancelled charge. The bare film that its change counts from is only metastable, 0.36 J/m² over one that has left the phase, in r²SCAN+rVV10. Some of its molecules are on no cation, and its levels depend on how those are turned, so they aren't compared."}, {"member": "5 × (H2O taken up) on each face", "note": "Its faces have over 11 μC/cm² of uncancelled charge. The bare film that its change counts from is only metastable, 0.36 J/m² over one that has left the phase, in r²SCAN+rVV10. Some of its molecules are on no cation, and its levels depend on how those are turned, so they aren't compared."}, {"member": "1 × (HF taken up) on each face", "note": "A film that we count as having left this phase is 0.10 J/m² lower in r²SCAN+rVV10. Its faces have over 11 μC/cm² of uncancelled charge. Any faces with which it leaves its phase are passed over, so its faces needn't be those that it has at other thicknesses. The bare film that its change counts from is only metastable, 0.36 J/m² over one that has left the phase, in r²SCAN+rVV10.", "r²SCAN+rVV10": 3.32, "one-shot HSE06": 4.53}, {"member": "3 × (HF taken up) on each face", "note": "Its faces have over 11 μC/cm² of uncancelled charge. The bare film that its change counts from is only metastable, 0.36 J/m² over one that has left the phase, in r²SCAN+rVV10.", "r²SCAN+rVV10": 3.46, "one-shot HSE06": 4.75}, {"member": "1 × (HCl taken up) on each face", "note": "A film that we count as having left this phase is 0.11 J/m² lower in r²SCAN+rVV10. Its faces have over 11 μC/cm² of uncancelled charge. Any faces with which it leaves its phase are passed over, so its faces needn't be those that it has at other thicknesses. The bare film that its change counts from is only metastable, 0.36 J/m² over one that has left the phase, in r²SCAN+rVV10.", "r²SCAN+rVV10": 2.8, "one-shot HSE06": 3.95}, {"member": "3 × (HCl taken up) on each face", "note": "A film that we count as having left this phase is 0.04 J/m² lower in r²SCAN+rVV10. Its faces have over 11 μC/cm² of uncancelled charge. The bare film that its change counts from is only metastable, 0.36 J/m² over one that has left the phase, in r²SCAN+rVV10. Some of its molecules are on no cation, and its levels depend on how those are turned, so they aren't compared."}, {"member": "1 × (NH3 taken up) on each face", "note": "A film that we count as having left this phase is 0.27 J/m² lower in r²SCAN+rVV10. Its faces have over 11 μC/cm² of uncancelled charge. Any faces with which it leaves its phase are passed over, so its faces needn't be those that it has at other thicknesses. The bare film that its change counts from is only metastable, 0.36 J/m² over one that has left the phase, in r²SCAN+rVV10.", "r²SCAN+rVV10": 1.81, "one-shot HSE06": 2.85}, {"member": "3 × (NH3 taken up) on each face", "note": "A film that we count as having left this phase is 0.01 J/m² lower in r²SCAN+rVV10. Its faces have over 11 μC/cm² of uncancelled charge. The bare film that its change counts from is only metastable, 0.36 J/m² over one that has left the phase, in r²SCAN+rVV10. Some of its molecules are on no cation, and its levels depend on how those are turned, so they aren't compared."}, {"member": "1 × (O replaced by 2 F) on each face", "note": "A film that we count as having left this phase is 0.05 J/m² lower in r²SCAN+rVV10. Its faces have over 11 μC/cm² of uncancelled charge. The bare film that its change counts from is only metastable, 0.36 J/m² over one that has left the phase, in r²SCAN+rVV10.", "r²SCAN+rVV10": 3.88, "one-shot HSE06": 5.11}, {"member": "2 × (O replaced by 2 F) on each face", "note": "Its faces have over 11 μC/cm² of uncancelled charge. The bare film that its change counts from is only metastable, 0.36 J/m² over one that has left the phase, in r²SCAN+rVV10.", "r²SCAN+rVV10": 3.53, "one-shot HSE06": 4.83}, {"member": "3 × (O replaced by 2 F) on each face", "note": "A film that we count as having left this phase is 0.02 J/m² lower in r²SCAN+rVV10. Its faces have over 11 μC/cm² of uncancelled charge. It lies on another cut of the crystal than the one that breaks the fewest bonds, on which it ended higher or left its phase. Its cut leaves part of a rumpled layer on each face, so each of its layers here joins parts of two. Like films may lie on either cut, and a difference between them can be mainly due to that. The bare film that its change counts from lies on another cut of the crystal, so that change includes rearranging the film from one cut to the other. The bare film that its change counts from is only metastable, 0.36 J/m² over one that has left the phase, in r²SCAN+rVV10.", "r²SCAN+rVV10": 4.04, "one-shot HSE06": 5.34}, {"member": "1 × (O replaced by 2 Cl) on each face", "note": "A film that we count as having left this phase is 0.04 J/m² lower in r²SCAN+rVV10. Its faces have over 11 μC/cm² of uncancelled charge. The bare film that its change counts from is only metastable, 0.36 J/m² over one that has left the phase, in r²SCAN+rVV10.", "r²SCAN+rVV10": 3.18, "one-shot HSE06": 4.34}, {"member": "1 × (O replaced by NH) on each face", "note": "A film that we count as having left this phase is 0.30 J/m² lower in r²SCAN+rVV10. Its faces have over 11 μC/cm² of uncancelled charge. Any faces with which it leaves its phase are passed over, so its faces needn't be those that it has at other thicknesses. The bare film that its change counts from is only metastable, 0.36 J/m² over one that has left the phase, in r²SCAN+rVV10.", "r²SCAN+rVV10": 3.29, "one-shot HSE06": 4.36, "HSE06": 4.16}, {"member": "3 × (O replaced by NH) on each face", "note": "A film that we count as having left this phase is 0.02 J/m² lower in r²SCAN+rVV10. Its faces have over 11 μC/cm² of uncancelled charge. The bare film that its change counts from is only metastable, 0.36 J/m² over one that has left the phase, in r²SCAN+rVV10.", "r²SCAN+rVV10": 2.76, "one-shot HSE06": 3.47, "HSE06": 3.3}, {"member": "1 × (3 O replaced by 2 N) on each face", "note": "Its faces have over 11 μC/cm² of uncancelled charge. The bare film that its change counts from is only metastable, 0.36 J/m² over one that has left the phase, in r²SCAN+rVV10.", "r²SCAN+rVV10": 2.63, "one-shot HSE06": 3.56, "HSE06": 3.46}, {"member": "1 × (O added as a peroxide) on each face", "note": "A film that we count as having left this phase is 0.34 J/m² lower in r²SCAN+rVV10. Its faces have over 11 μC/cm² of uncancelled charge. Any faces with which it leaves its phase are passed over, so its faces needn't be those that it has at other thicknesses. The bare film that its change counts from is only metastable, 0.36 J/m² over one that has left the phase, in r²SCAN+rVV10.", "r²SCAN+rVV10": 3.25, "one-shot HSE06": 4.54, "HSE06": 4.32}, {"member": "3 × (O added as a peroxide) on each face", "note": "Its faces have over 11 μC/cm² of uncancelled charge. The bare film that its change counts from is only metastable, 0.36 J/m² over one that has left the phase, in r²SCAN+rVV10.", "r²SCAN+rVV10": 2.53, "one-shot HSE06": 4.01}], "agreement": {"margin": 0.05, "all methods": {"on_each_member's_sign": {"agree": 17, "disagree": 0}, "on_each_pair's_order": {"agree": 117, "disagree": 8, "too_close_to_tell": 11}}, "one-shot HSE06 against r²SCAN+rVV10": {"on_each_member's_sign": {"agree": 17, "disagree": 0}, "on_each_pair's_order": {"agree": 117, "disagree": 8, "too_close_to_tell": 11}, "mean_difference": 1.15, "mean_absolute_difference_as_percent_of_the_mean_size": 37.3, "mean_absolute_difference_in_changes_between_members_as_percent_of_their_mean_size": 36.1}, "HSE06 against r²SCAN+rVV10": {"on_each_member's_sign": {"agree": 5, "disagree": 0}, "on_each_pair's_order": {"agree": 6, "disagree": 2, "too_close_to_tell": 2}, "mean_difference": 0.816, "mean_absolute_difference_as_percent_of_the_mean_size": 27.9, "mean_absolute_difference_in_changes_between_members_as_percent_of_their_mean_size": 61.1}}}, {"quantity": "the vacuum's level beside the polarisation's negative face, over that beside its positive one, in eV", "methods_and_checks": [{"for": ["bare"], "about": "Single points, in VASP unless another code is named, on r²SCAN+rVV10 structures that the learned potential PET-MAD searched, at 0 K with static nuclei. One-shot HSE06 is HSE06's energy and levels on r²SCAN+rVV10's orbitals, without self-consistency. It hasn't been checked against measurements. A search with twice the effort, from another seed, found a lower form, by over 0.02 J/m², in 0 of 40 bare films that keep their phase. The largest gain was 0.00 J/m², or 0% of their mean surface energy. The records give the forms so found, but a film with no such start may have missed as much."}, {"for": ["1 × (H2O taken up) on each face", "2 × (H2O taken up) on each face", "3 × (H2O taken up) on each face", "1 × (HF taken up) on each face", "3 × (HF taken up) on each face", "1 × (HCl taken up) on each face", "1 × (NH3 taken up) on each face", "1 × (O replaced by NH) on each face", "3 × (O replaced by NH) on each face"], "about": "Single points, in VASP unless another code is named, on r²SCAN+rVV10 structures that the learned potential PET-MAD searched, at 0 K with static nuclei. One-shot HSE06 is HSE06's energy and levels on r²SCAN+rVV10's orbitals, without self-consistency. It hasn't been checked against measurements. A search with twice the effort, from another seed, found a lower form, by over 0.02 J/m², in 3 of 34 films with an ending or moved ions that keep their phase. The largest gain was 0.09 J/m², or 8% of their mean surface energy. The records give the forms so found, but a film with no such start may have missed as much. With hydrogen on the faces, the levels depend on which of several nearly tied arrangements is lowest. In 33 of our first 94 watered films with several forms, those within 0.1 eV of each other differed by over 0.5 eV in the vacuum's step, and by up to 1.9 eV, or 30% of an ionisation energy."}, {"for": ["1 × (O replaced by 2 F) on each face", "2 × (O replaced by 2 F) on each face", "3 × (O replaced by 2 F) on each face", "1 × (O replaced by 2 Cl) on each face", "1 × (3 O replaced by 2 N) on each face", "1 × (O added as a peroxide) on each face", "3 × (O added as a peroxide) on each face"], "about": "Single points, in VASP unless another code is named, on r²SCAN+rVV10 structures that the learned potential PET-MAD searched, at 0 K with static nuclei. One-shot HSE06 is HSE06's energy and levels on r²SCAN+rVV10's orbitals, without self-consistency. It hasn't been checked against measurements. A search with twice the effort, from another seed, found a lower form, by over 0.02 J/m², in 3 of 34 films with an ending or moved ions that keep their phase. The largest gain was 0.09 J/m², or 8% of their mean surface energy. The records give the forms so found, but a film with no such start may have missed as much."}], "members": [{"member": "bare", "note": "A film that we count as having left this phase is 0.36 J/m² lower in r²SCAN+rVV10. Its faces have over 11 μC/cm² of uncancelled charge. Any faces with which it leaves its phase are passed over, so its faces needn't be those that it has at other thicknesses.", "r²SCAN+rVV10": 2.06, "r²SCAN": 2.06, "PBEsol": 1.88, "LDA": 1.86}, {"member": "1 × (H2O taken up) on each face", "note": "A film that we count as having left this phase is 0.11 J/m² lower in r²SCAN+rVV10. Its faces have over 11 μC/cm² of uncancelled charge. Any faces with which it leaves its phase are passed over, so its faces needn't be those that it has at other thicknesses. The bare film that its change counts from is only metastable, 0.36 J/m² over one that has left the phase, in r²SCAN+rVV10.", "r²SCAN+rVV10": 2.39, "r²SCAN": 2.4, "PBEsol": 2.18, "LDA": 2.17}, {"member": "2 × (H2O taken up) on each face", "note": "Its faces have over 11 μC/cm² of uncancelled charge. The bare film that its change counts from is only metastable, 0.36 J/m² over one that has left the phase, in r²SCAN+rVV10.", "r²SCAN+rVV10": 2.43, "r²SCAN": 2.44, "PBEsol": 2.23, "LDA": 2.22}, {"member": "3 × (H2O taken up) on each face", "note": "Its faces have over 11 μC/cm² of uncancelled charge. The bare film that its change counts from is only metastable, 0.36 J/m² over one that has left the phase, in r²SCAN+rVV10.", "r²SCAN+rVV10": 2.5, "r²SCAN": 2.51, "PBEsol": 2.26, "LDA": 2.26}, {"member": "1 × (HF taken up) on each face", "note": "A film that we count as having left this phase is 0.10 J/m² lower in r²SCAN+rVV10. Its faces have over 11 μC/cm² of uncancelled charge. Any faces with which it leaves its phase are passed over, so its faces needn't be those that it has at other thicknesses. The bare film that its change counts from is only metastable, 0.36 J/m² over one that has left the phase, in r²SCAN+rVV10.", "r²SCAN+rVV10": 2.26, "r²SCAN": 2.26, "PBEsol": 2.07, "LDA": 2.06}, {"member": "3 × (HF taken up) on each face", "note": "Its faces have over 11 μC/cm² of uncancelled charge. The bare film that its change counts from is only metastable, 0.36 J/m² over one that has left the phase, in r²SCAN+rVV10.", "r²SCAN+rVV10": 1.75, "r²SCAN": 1.75, "PBEsol": 1.53, "LDA": 1.49}, {"member": "1 × (HCl taken up) on each face", "note": "A film that we count as having left this phase is 0.11 J/m² lower in r²SCAN+rVV10. Its faces have over 11 μC/cm² of uncancelled charge. Any faces with which it leaves its phase are passed over, so its faces needn't be those that it has at other thicknesses. The bare film that its change counts from is only metastable, 0.36 J/m² over one that has left the phase, in r²SCAN+rVV10.", "r²SCAN+rVV10": 2.32, "r²SCAN": 2.32, "PBEsol": 2.11, "LDA": 2.1}, {"member": "1 × (NH3 taken up) on each face", "note": "A film that we count as having left this phase is 0.27 J/m² lower in r²SCAN+rVV10. Its faces have over 11 μC/cm² of uncancelled charge. Any faces with which it leaves its phase are passed over, so its faces needn't be those that it has at other thicknesses. The bare film that its change counts from is only metastable, 0.36 J/m² over one that has left the phase, in r²SCAN+rVV10.", "r²SCAN+rVV10": 2.41, "r²SCAN": 2.41, "PBEsol": 2.21, "LDA": 2.2}, {"member": "1 × (O replaced by 2 F) on each face", "note": "A film that we count as having left this phase is 0.05 J/m² lower in r²SCAN+rVV10. Its faces have over 11 μC/cm² of uncancelled charge. The bare film that its change counts from is only metastable, 0.36 J/m² over one that has left the phase, in r²SCAN+rVV10.", "r²SCAN+rVV10": 1.32, "r²SCAN": 1.32, "PBEsol": 1.18, "LDA": 1.17}, {"member": "2 × (O replaced by 2 F) on each face", "note": "Its faces have over 11 μC/cm² of uncancelled charge. The bare film that its change counts from is only metastable, 0.36 J/m² over one that has left the phase, in r²SCAN+rVV10.", "r²SCAN+rVV10": 1.94, "r²SCAN": 1.94, "PBEsol": 1.74, "LDA": 1.73}, {"member": "3 × (O replaced by 2 F) on each face", "note": "A film that we count as having left this phase is 0.02 J/m² lower in r²SCAN+rVV10. Its faces have over 11 μC/cm² of uncancelled charge. It lies on another cut of the crystal than the one that breaks the fewest bonds, on which it ended higher or left its phase. Its cut leaves part of a rumpled layer on each face, so each of its layers here joins parts of two. Like films may lie on either cut, and a difference between them can be mainly due to that. The bare film that its change counts from lies on another cut of the crystal, so that change includes rearranging the film from one cut to the other. The bare film that its change counts from is only metastable, 0.36 J/m² over one that has left the phase, in r²SCAN+rVV10.", "r²SCAN+rVV10": 1.57, "r²SCAN": 1.57, "PBEsol": 1.42, "LDA": 1.4}, {"member": "1 × (O replaced by 2 Cl) on each face", "note": "A film that we count as having left this phase is 0.04 J/m² lower in r²SCAN+rVV10. Its faces have over 11 μC/cm² of uncancelled charge. The bare film that its change counts from is only metastable, 0.36 J/m² over one that has left the phase, in r²SCAN+rVV10.", "r²SCAN+rVV10": 1.38, "r²SCAN": 1.39, "PBEsol": 1.24, "LDA": 1.23}, {"member": "1 × (O replaced by NH) on each face", "note": "A film that we count as having left this phase is 0.30 J/m² lower in r²SCAN+rVV10. Its faces have over 11 μC/cm² of uncancelled charge. Any faces with which it leaves its phase are passed over, so its faces needn't be those that it has at other thicknesses. The bare film that its change counts from is only metastable, 0.36 J/m² over one that has left the phase, in r²SCAN+rVV10.", "r²SCAN+rVV10": 1.29, "r²SCAN": 1.29, "PBEsol": 1.18, "LDA": 1.18}, {"member": "3 × (O replaced by NH) on each face", "note": "A film that we count as having left this phase is 0.02 J/m² lower in r²SCAN+rVV10. Its faces have over 11 μC/cm² of uncancelled charge. The bare film that its change counts from is only metastable, 0.36 J/m² over one that has left the phase, in r²SCAN+rVV10.", "r²SCAN+rVV10": 0.86, "r²SCAN": 0.86, "PBEsol": 0.76, "LDA": 0.76}, {"member": "1 × (3 O replaced by 2 N) on each face", "note": "Its faces have over 11 μC/cm² of uncancelled charge. The bare film that its change counts from is only metastable, 0.36 J/m² over one that has left the phase, in r²SCAN+rVV10.", "r²SCAN+rVV10": 0.7, "r²SCAN": 0.7, "PBEsol": 0.62, "LDA": 0.61}, {"member": "1 × (O added as a peroxide) on each face", "note": "A film that we count as having left this phase is 0.34 J/m² lower in r²SCAN+rVV10. Its faces have over 11 μC/cm² of uncancelled charge. Any faces with which it leaves its phase are passed over, so its faces needn't be those that it has at other thicknesses. The bare film that its change counts from is only metastable, 0.36 J/m² over one that has left the phase, in r²SCAN+rVV10.", "r²SCAN+rVV10": 1.19, "r²SCAN": 1.19, "PBEsol": 1.07, "LDA": 1.07}, {"member": "3 × (O added as a peroxide) on each face", "note": "Its faces have over 11 μC/cm² of uncancelled charge. The bare film that its change counts from is only metastable, 0.36 J/m² over one that has left the phase, in r²SCAN+rVV10.", "r²SCAN+rVV10": 1.43, "r²SCAN": 1.43, "PBEsol": 1.3, "LDA": 1.29}], "agreement": {"margin": 0.05, "all methods": {"on_each_member's_sign": {"agree": 17, "disagree": 0}, "on_each_pair's_order": {"agree": 127, "disagree": 0, "too_close_to_tell": 9}}, "r²SCAN against r²SCAN+rVV10": {"on_each_member's_sign": {"agree": 17, "disagree": 0}, "on_each_pair's_order": {"agree": 131, "disagree": 0, "too_close_to_tell": 5}, "mean_difference": 0.00235, "mean_absolute_difference_as_percent_of_the_mean_size": 0.1, "mean_absolute_difference_in_changes_between_members_as_percent_of_their_mean_size": 0.6}, "PBEsol against r²SCAN+rVV10": {"on_each_member's_sign": {"agree": 17, "disagree": 0}, "on_each_pair's_order": {"agree": 128, "disagree": 0, "too_close_to_tell": 8}, "mean_difference": -0.166, "mean_absolute_difference_as_percent_of_the_mean_size": 9.5, "mean_absolute_difference_in_changes_between_members_as_percent_of_their_mean_size": 8.2}, "LDA against r²SCAN+rVV10": {"on_each_member's_sign": {"agree": 17, "disagree": 0}, "on_each_pair's_order": {"agree": 128, "disagree": 0, "too_close_to_tell": 8}, "mean_difference": -0.176, "mean_absolute_difference_as_percent_of_the_mean_size": 10.1, "mean_absolute_difference_in_changes_between_members_as_percent_of_their_mean_size": 8.8}}}, {"quantity": "the polar shift in the film's middle, as a percentage of the crystal's", "methods_and_checks": [{"for": ["bare"], "about": "Single points, in VASP unless another code is named, on r²SCAN+rVV10 structures that the learned potential PET-MAD searched, at 0 K with static nuclei. One-shot HSE06 is HSE06's energy and levels on r²SCAN+rVV10's orbitals, without self-consistency. It hasn't been checked against measurements. A search with twice the effort, from another seed, found a lower form, by over 0.02 J/m², in 0 of 40 bare films that keep their phase. The largest gain was 0.00 J/m², or 0% of their mean surface energy. The records give the forms so found, but a film with no such start may have missed as much."}, {"for": ["1 × (H2O taken up) on each face", "2 × (H2O taken up) on each face", "3 × (H2O taken up) on each face", "4 × (H2O taken up) on each face", "5 × (H2O taken up) on each face", "1 × (HF taken up) on each face", "3 × (HF taken up) on each face", "1 × (HCl taken up) on each face", "3 × (HCl taken up) on each face", "1 × (NH3 taken up) on each face", "3 × (NH3 taken up) on each face", "1 × (O replaced by NH) on each face", "3 × (O replaced by NH) on each face"], "about": "Single points, in VASP unless another code is named, on r²SCAN+rVV10 structures that the learned potential PET-MAD searched, at 0 K with static nuclei. One-shot HSE06 is HSE06's energy and levels on r²SCAN+rVV10's orbitals, without self-consistency. It hasn't been checked against measurements. A search with twice the effort, from another seed, found a lower form, by over 0.02 J/m², in 3 of 34 films with an ending or moved ions that keep their phase. The largest gain was 0.09 J/m², or 8% of their mean surface energy. The records give the forms so found, but a film with no such start may have missed as much. With hydrogen on the faces, the levels depend on which of several nearly tied arrangements is lowest. In 33 of our first 94 watered films with several forms, those within 0.1 eV of each other differed by over 0.5 eV in the vacuum's step, and by up to 1.9 eV, or 30% of an ionisation energy."}, {"for": ["1 × (O replaced by 2 F) on each face", "2 × (O replaced by 2 F) on each face", "3 × (O replaced by 2 F) on each face", "1 × (O replaced by 2 Cl) on each face", "1 × (3 O replaced by 2 N) on each face", "1 × (O added as a peroxide) on each face", "3 × (O added as a peroxide) on each face"], "about": "Single points, in VASP unless another code is named, on r²SCAN+rVV10 structures that the learned potential PET-MAD searched, at 0 K with static nuclei. One-shot HSE06 is HSE06's energy and levels on r²SCAN+rVV10's orbitals, without self-consistency. It hasn't been checked against measurements. A search with twice the effort, from another seed, found a lower form, by over 0.02 J/m², in 3 of 34 films with an ending or moved ions that keep their phase. The largest gain was 0.09 J/m², or 8% of their mean surface energy. The records give the forms so found, but a film with no such start may have missed as much."}], "members": [{"member": "bare", "note": "A film that we count as having left this phase is 0.36 J/m² lower in r²SCAN+rVV10. Its faces have over 11 μC/cm² of uncancelled charge. Any faces with which it leaves its phase are passed over, so its faces needn't be those that it has at other thicknesses.", "r²SCAN+rVV10": 38.0}, {"member": "1 × (H2O taken up) on each face", "note": "A film that we count as having left this phase is 0.11 J/m² lower in r²SCAN+rVV10. Its faces have over 11 μC/cm² of uncancelled charge. Any faces with which it leaves its phase are passed over, so its faces needn't be those that it has at other thicknesses. The bare film that its change counts from is only metastable, 0.36 J/m² over one that has left the phase, in r²SCAN+rVV10.", "r²SCAN+rVV10": 65.0}, {"member": "2 × (H2O taken up) on each face", "note": "Its faces have over 11 μC/cm² of uncancelled charge. The bare film that its change counts from is only metastable, 0.36 J/m² over one that has left the phase, in r²SCAN+rVV10.", "r²SCAN+rVV10": 65.0}, {"member": "3 × (H2O taken up) on each face", "note": "Its faces have over 11 μC/cm² of uncancelled charge. The bare film that its change counts from is only metastable, 0.36 J/m² over one that has left the phase, in r²SCAN+rVV10.", "r²SCAN+rVV10": 66.0}, {"member": "4 × (H2O taken up) on each face", "note": "Its faces have over 11 μC/cm² of uncancelled charge. The bare film that its change counts from is only metastable, 0.36 J/m² over one that has left the phase, in r²SCAN+rVV10. Some of its molecules are on no cation, and its levels depend on how those are turned, so they aren't compared.", "r²SCAN+rVV10": 65.0}, {"member": "5 × (H2O taken up) on each face", "note": "Its faces have over 11 μC/cm² of uncancelled charge. The bare film that its change counts from is only metastable, 0.36 J/m² over one that has left the phase, in r²SCAN+rVV10. Some of its molecules are on no cation, and its levels depend on how those are turned, so they aren't compared.", "r²SCAN+rVV10": 65.0}, {"member": "1 × (HF taken up) on each face", "note": "A film that we count as having left this phase is 0.10 J/m² lower in r²SCAN+rVV10. Its faces have over 11 μC/cm² of uncancelled charge. Any faces with which it leaves its phase are passed over, so its faces needn't be those that it has at other thicknesses. The bare film that its change counts from is only metastable, 0.36 J/m² over one that has left the phase, in r²SCAN+rVV10.", "r²SCAN+rVV10": 65.0}, {"member": "3 × (HF taken up) on each face", "note": "Its faces have over 11 μC/cm² of uncancelled charge. The bare film that its change counts from is only metastable, 0.36 J/m² over one that has left the phase, in r²SCAN+rVV10.", "r²SCAN+rVV10": 66.0}, {"member": "1 × (HCl taken up) on each face", "note": "A film that we count as having left this phase is 0.11 J/m² lower in r²SCAN+rVV10. Its faces have over 11 μC/cm² of uncancelled charge. Any faces with which it leaves its phase are passed over, so its faces needn't be those that it has at other thicknesses. The bare film that its change counts from is only metastable, 0.36 J/m² over one that has left the phase, in r²SCAN+rVV10.", "r²SCAN+rVV10": 65.0}, {"member": "3 × (HCl taken up) on each face", "note": "A film that we count as having left this phase is 0.04 J/m² lower in r²SCAN+rVV10. Its faces have over 11 μC/cm² of uncancelled charge. The bare film that its change counts from is only metastable, 0.36 J/m² over one that has left the phase, in r²SCAN+rVV10. Some of its molecules are on no cation, and its levels depend on how those are turned, so they aren't compared.", "r²SCAN+rVV10": 59.0}, {"member": "1 × (NH3 taken up) on each face", "note": "A film that we count as having left this phase is 0.27 J/m² lower in r²SCAN+rVV10. Its faces have over 11 μC/cm² of uncancelled charge. Any faces with which it leaves its phase are passed over, so its faces needn't be those that it has at other thicknesses. The bare film that its change counts from is only metastable, 0.36 J/m² over one that has left the phase, in r²SCAN+rVV10.", "r²SCAN+rVV10": 65.0}, {"member": "3 × (NH3 taken up) on each face", "note": "A film that we count as having left this phase is 0.01 J/m² lower in r²SCAN+rVV10. Its faces have over 11 μC/cm² of uncancelled charge. The bare film that its change counts from is only metastable, 0.36 J/m² over one that has left the phase, in r²SCAN+rVV10. Some of its molecules are on no cation, and its levels depend on how those are turned, so they aren't compared.", "r²SCAN+rVV10": 64.0}, {"member": "1 × (O replaced by 2 F) on each face", "note": "A film that we count as having left this phase is 0.05 J/m² lower in r²SCAN+rVV10. Its faces have over 11 μC/cm² of uncancelled charge. The bare film that its change counts from is only metastable, 0.36 J/m² over one that has left the phase, in r²SCAN+rVV10.", "r²SCAN+rVV10": 43.0}, {"member": "2 × (O replaced by 2 F) on each face", "note": "Its faces have over 11 μC/cm² of uncancelled charge. The bare film that its change counts from is only metastable, 0.36 J/m² over one that has left the phase, in r²SCAN+rVV10.", "r²SCAN+rVV10": 64.0}, {"member": "3 × (O replaced by 2 F) on each face", "note": "A film that we count as having left this phase is 0.02 J/m² lower in r²SCAN+rVV10. Its faces have over 11 μC/cm² of uncancelled charge. It lies on another cut of the crystal than the one that breaks the fewest bonds, on which it ended higher or left its phase. Its cut leaves part of a rumpled layer on each face, so each of its layers here joins parts of two. Like films may lie on either cut, and a difference between them can be mainly due to that. The bare film that its change counts from lies on another cut of the crystal, so that change includes rearranging the film from one cut to the other. The bare film that its change counts from is only metastable, 0.36 J/m² over one that has left the phase, in r²SCAN+rVV10.", "r²SCAN+rVV10": 44.0}, {"member": "1 × (O replaced by 2 Cl) on each face", "note": "A film that we count as having left this phase is 0.04 J/m² lower in r²SCAN+rVV10. Its faces have over 11 μC/cm² of uncancelled charge. The bare film that its change counts from is only metastable, 0.36 J/m² over one that has left the phase, in r²SCAN+rVV10.", "r²SCAN+rVV10": 57.0}, {"member": "1 × (O replaced by NH) on each face", "note": "A film that we count as having left this phase is 0.30 J/m² lower in r²SCAN+rVV10. Its faces have over 11 μC/cm² of uncancelled charge. Any faces with which it leaves its phase are passed over, so its faces needn't be those that it has at other thicknesses. The bare film that its change counts from is only metastable, 0.36 J/m² over one that has left the phase, in r²SCAN+rVV10.", "r²SCAN+rVV10": 36.0}, {"member": "3 × (O replaced by NH) on each face", "note": "A film that we count as having left this phase is 0.02 J/m² lower in r²SCAN+rVV10. Its faces have over 11 μC/cm² of uncancelled charge. The bare film that its change counts from is only metastable, 0.36 J/m² over one that has left the phase, in r²SCAN+rVV10.", "r²SCAN+rVV10": 47.0}, {"member": "1 × (3 O replaced by 2 N) on each face", "note": "Its faces have over 11 μC/cm² of uncancelled charge. The bare film that its change counts from is only metastable, 0.36 J/m² over one that has left the phase, in r²SCAN+rVV10.", "r²SCAN+rVV10": 63.0}, {"member": "1 × (O added as a peroxide) on each face", "note": "A film that we count as having left this phase is 0.34 J/m² lower in r²SCAN+rVV10. Its faces have over 11 μC/cm² of uncancelled charge. Any faces with which it leaves its phase are passed over, so its faces needn't be those that it has at other thicknesses. The bare film that its change counts from is only metastable, 0.36 J/m² over one that has left the phase, in r²SCAN+rVV10.", "r²SCAN+rVV10": 62.0}, {"member": "3 × (O added as a peroxide) on each face", "note": "Its faces have over 11 μC/cm² of uncancelled charge. The bare film that its change counts from is only metastable, 0.36 J/m² over one that has left the phase, in r²SCAN+rVV10.", "r²SCAN+rVV10": 61.0}]}, {"quantity": "the film's energy over the compound's usual crystal, against free H2O at 0 K, in meV per cation", "methods_and_checks": ["Single points, in VASP unless another code is named, on r²SCAN+rVV10 structures that the learned potential PET-MAD searched, at 0 K with static nuclei. One-shot HSE06 is HSE06's energy and levels on r²SCAN+rVV10's orbitals, without self-consistency. r²SCAN+rVV10's adsorption energies of water, with no vibrations, against 10 heats measured on oxides' powders: 39% off on average (our mark is 25%), and 10 are too large in size; the changes between them are 59% off (mark 50%), and 26 of 33 go the right way. This missed our marks. r²SCAN+rVV10's adsorption energies of water and ammonia, with no vibrations, against 6 from thermal desorption off single faces of TiO2 and MgO: 24% off on average (our mark is 25%), and 5 are too large in size; the changes between them are 40% off (mark 50%), and 6 of 6 go the right way. This met our marks. r²SCAN+rVV10's surface energies with water, against 7 measured on powders: 62% off on average (our mark is 25%), and 0 are too large in size; the changes between them are 92% off (mark 50%), and 13 of 17 go the right way. This missed our marks. A search with twice the effort, from another seed, found a lower form, by over 0.02 J/m², in 3 of 34 films with an ending or moved ions that keep their phase. The largest gain was 0.09 J/m², or 8% of their mean surface energy. The records give the forms so found, but a film with no such start may have missed as much."], "members": [{"member": "1 × (H2O taken up) on each face", "note": "A film that we count as having left this phase is 0.11 J/m² lower in r²SCAN+rVV10. Its faces have over 11 μC/cm² of uncancelled charge. Any faces with which it leaves its phase are passed over, so its faces needn't be those that it has at other thicknesses. The bare film that its change counts from is only metastable, 0.36 J/m² over one that has left the phase, in r²SCAN+rVV10.", "r²SCAN+rVV10": 403.4, "r²SCAN": 358.8, "PBEsol": 333.2, "LDA": 345.9, "one-shot HSE06": 340.2}, {"member": "2 × (H2O taken up) on each face", "note": "Its faces have over 11 μC/cm² of uncancelled charge. The bare film that its change counts from is only metastable, 0.36 J/m² over one that has left the phase, in r²SCAN+rVV10.", "r²SCAN+rVV10": 206.8, "r²SCAN": 179.3, "PBEsol": 155.2, "LDA": 123.2, "one-shot HSE06": 182.5}, {"member": "3 × (H2O taken up) on each face", "note": "Its faces have over 11 μC/cm² of uncancelled charge. The bare film that its change counts from is only metastable, 0.36 J/m² over one that has left the phase, in r²SCAN+rVV10.", "r²SCAN+rVV10": 67.9, "r²SCAN": 64.0, "PBEsol": 43.0, "LDA": -50.5, "one-shot HSE06": 97.6}, {"member": "4 × (H2O taken up) on each face", "note": "Its faces have over 11 μC/cm² of uncancelled charge. The bare film that its change counts from is only metastable, 0.36 J/m² over one that has left the phase, in r²SCAN+rVV10. Some of its molecules are on no cation, and its levels depend on how those are turned, so they aren't compared.", "r²SCAN+rVV10": -40.9, "r²SCAN": -30.7, "PBEsol": -60.8, "LDA": -193.8, "one-shot HSE06": 17.8}, {"member": "5 × (H2O taken up) on each face", "note": "Its faces have over 11 μC/cm² of uncancelled charge. The bare film that its change counts from is only metastable, 0.36 J/m² over one that has left the phase, in r²SCAN+rVV10. Some of its molecules are on no cation, and its levels depend on how those are turned, so they aren't compared.", "r²SCAN+rVV10": -135.0, "r²SCAN": -110.1, "PBEsol": -155.0, "LDA": -333.6, "one-shot HSE06": -46.0}], "agreement": {"margin": 3.0, "all methods": {"on_each_member's_sign": {"agree": 3, "disagree": 2}, "on_each_pair's_order": {"agree": 10, "disagree": 0}}, "r²SCAN against r²SCAN+rVV10": {"on_each_member's_sign": {"agree": 5, "disagree": 0}, "on_each_pair's_order": {"agree": 10, "disagree": 0}, "mean_difference": -8.18, "mean_absolute_difference_as_percent_of_the_mean_size": 13.0, "mean_absolute_difference_in_changes_between_members_as_percent_of_their_mean_size": 13.3}, "PBEsol against r²SCAN+rVV10": {"on_each_member's_sign": {"agree": 5, "disagree": 0}, "on_each_pair's_order": {"agree": 10, "disagree": 0}, "mean_difference": -37.3, "mean_absolute_difference_as_percent_of_the_mean_size": 21.9, "mean_absolute_difference_in_changes_between_members_as_percent_of_their_mean_size": 10.0}, "LDA against r²SCAN+rVV10": {"on_each_member's_sign": {"agree": 4, "disagree": 1}, "on_each_pair's_order": {"agree": 10, "disagree": 0}, "mean_difference": -122.0, "mean_absolute_difference_as_percent_of_the_mean_size": 71.5, "mean_absolute_difference_in_changes_between_members_as_percent_of_their_mean_size": 26.5}, "one-shot HSE06 against r²SCAN+rVV10": {"on_each_member's_sign": {"agree": 4, "disagree": 1}, "on_each_pair's_order": {"agree": 10, "disagree": 0}, "mean_difference": 18.0, "mean_absolute_difference_as_percent_of_the_mean_size": 31.0, "mean_absolute_difference_in_changes_between_members_as_percent_of_their_mean_size": 29.2}}}, {"quantity": "the energy of the change from the bare film, against free H2O at 0 K, in eV for each (H2O taken up)", "methods_and_checks": ["Single points, in VASP unless another code is named, on r²SCAN+rVV10 structures that the learned potential PET-MAD searched, at 0 K with static nuclei. One-shot HSE06 is HSE06's energy and levels on r²SCAN+rVV10's orbitals, without self-consistency. r²SCAN+rVV10's adsorption energies of water, with no vibrations, against 10 heats measured on oxides' powders: 39% off on average (our mark is 25%), and 10 are too large in size; the changes between them are 59% off (mark 50%), and 26 of 33 go the right way. This missed our marks. r²SCAN+rVV10's adsorption energies of water and ammonia, with no vibrations, against 6 from thermal desorption off single faces of TiO2 and MgO: 24% off on average (our mark is 25%), and 5 are too large in size; the changes between them are 40% off (mark 50%), and 6 of 6 go the right way. This met our marks. r²SCAN+rVV10's surface energies with water, against 7 measured on powders: 62% off on average (our mark is 25%), and 0 are too large in size; the changes between them are 92% off (mark 50%), and 13 of 17 go the right way. This missed our marks. A search with twice the effort, from another seed, found a lower form, by over 0.02 J/m², in 3 of 34 films with an ending or moved ions that keep their phase. The largest gain was 0.09 J/m², or 8% of their mean surface energy. The records give the forms so found, but a film with no such start may have missed as much."], "members": [{"member": "1 × (H2O taken up) on each face", "note": "A film that we count as having left this phase is 0.11 J/m² lower in r²SCAN+rVV10. Its faces have over 11 μC/cm² of uncancelled charge. Any faces with which it leaves its phase are passed over, so its faces needn't be those that it has at other thicknesses. The bare film that its change counts from is only metastable, 0.36 J/m² over one that has left the phase, in r²SCAN+rVV10.", "r²SCAN+rVV10": -2.129, "r²SCAN": -1.999, "PBEsol": -1.878, "LDA": -2.21, "one-shot HSE06": -1.865}, {"member": "2 × (H2O taken up) on each face", "note": "Its faces have over 11 μC/cm² of uncancelled charge. The bare film that its change counts from is only metastable, 0.36 J/m² over one that has left the phase, in r²SCAN+rVV10.", "r²SCAN+rVV10": -1.851, "r²SCAN": -1.718, "PBEsol": -1.651, "LDA": -1.996, "one-shot HSE06": -1.563}, {"member": "3 × (H2O taken up) on each face", "note": "Its faces have over 11 μC/cm² of uncancelled charge. The bare film that its change counts from is only metastable, 0.36 J/m² over one that has left the phase, in r²SCAN+rVV10.", "r²SCAN+rVV10": -1.604, "r²SCAN": -1.453, "PBEsol": -1.4, "LDA": -1.794, "one-shot HSE06": -1.269}, {"member": "4 × (H2O taken up) on each face", "note": "Its faces have over 11 μC/cm² of uncancelled charge. The bare film that its change counts from is only metastable, 0.36 J/m² over one that has left the phase, in r²SCAN+rVV10. Some of its molecules are on no cation, and its levels depend on how those are turned, so they aren't compared.", "r²SCAN+rVV10": -1.421, "r²SCAN": -1.279, "PBEsol": -1.257, "LDA": -1.632, "one-shot HSE06": -1.111}, {"member": "5 × (H2O taken up) on each face", "note": "Its faces have over 11 μC/cm² of uncancelled charge. The bare film that its change counts from is only metastable, 0.36 J/m² over one that has left the phase, in r²SCAN+rVV10. Some of its molecules are on no cation, and its levels depend on how those are turned, so they aren't compared.", "r²SCAN+rVV10": -1.287, "r²SCAN": -1.15, "PBEsol": -1.157, "LDA": -1.529, "one-shot HSE06": -0.991}], "agreement": {"margin": 0.03, "all methods": {"on_each_member's_sign": {"agree": 5, "disagree": 0}, "on_each_pair's_order": {"agree": 10, "disagree": 0}}, "r²SCAN against r²SCAN+rVV10": {"on_each_member's_sign": {"agree": 5, "disagree": 0}, "on_each_pair's_order": {"agree": 10, "disagree": 0}, "mean_difference": 0.139, "mean_absolute_difference_as_percent_of_the_mean_size": 8.4, "mean_absolute_difference_in_changes_between_members_as_percent_of_their_mean_size": 2.4}, "PBEsol against r²SCAN+rVV10": {"on_each_member's_sign": {"agree": 5, "disagree": 0}, "on_each_pair's_order": {"agree": 10, "disagree": 0}, "mean_difference": 0.19, "mean_absolute_difference_as_percent_of_the_mean_size": 11.4, "mean_absolute_difference_in_changes_between_members_as_percent_of_their_mean_size": 13.3}, "LDA against r²SCAN+rVV10": {"on_each_member's_sign": {"agree": 5, "disagree": 0}, "on_each_pair's_order": {"agree": 10, "disagree": 0}, "mean_difference": -0.174, "mean_absolute_difference_as_percent_of_the_mean_size": 10.5, "mean_absolute_difference_in_changes_between_members_as_percent_of_their_mean_size": 18.4}, "one-shot HSE06 against r²SCAN+rVV10": {"on_each_member's_sign": {"agree": 5, "disagree": 0}, "on_each_pair's_order": {"agree": 10, "disagree": 0}, "mean_difference": 0.299, "mean_absolute_difference_as_percent_of_the_mean_size": 18.0, "mean_absolute_difference_in_changes_between_members_as_percent_of_their_mean_size": 7.8}}}, {"quantity": "the film's energy over the compound's usual crystal, against free HF at 0 K, in meV per cation", "methods_and_checks": ["Single points, in VASP unless another code is named, on r²SCAN+rVV10 structures that the learned potential PET-MAD searched, at 0 K with static nuclei. One-shot HSE06 is HSE06's energy and levels on r²SCAN+rVV10's orbitals, without self-consistency. It hasn't been checked against measurements. A search with twice the effort, from another seed, found a lower form, by over 0.02 J/m², in 3 of 34 films with an ending or moved ions that keep their phase. The largest gain was 0.09 J/m², or 8% of their mean surface energy. The records give the forms so found, but a film with no such start may have missed as much."], "members": [{"member": "1 × (HF taken up) on each face", "note": "A film that we count as having left this phase is 0.10 J/m² lower in r²SCAN+rVV10. Its faces have over 11 μC/cm² of uncancelled charge. Any faces with which it leaves its phase are passed over, so its faces needn't be those that it has at other thicknesses. The bare film that its change counts from is only metastable, 0.36 J/m² over one that has left the phase, in r²SCAN+rVV10.", "r²SCAN+rVV10": 330.9, "r²SCAN": 282.1, "PBEsol": 263.1, "LDA": 283.0, "one-shot HSE06": 263.6}, {"member": "3 × (HF taken up) on each face", "note": "Its faces have over 11 μC/cm² of uncancelled charge. The bare film that its change counts from is only metastable, 0.36 J/m² over one that has left the phase, in r²SCAN+rVV10.", "r²SCAN+rVV10": -143.9, "r²SCAN": -162.6, "PBEsol": -142.9, "LDA": -215.5, "one-shot HSE06": -127.7}], "agreement": {"margin": 3.0, "all methods": {"on_each_member's_sign": {"agree": 2, "disagree": 0}, "on_each_pair's_order": {"agree": 1, "disagree": 0}}, "r²SCAN against r²SCAN+rVV10": {"on_each_member's_sign": {"agree": 2, "disagree": 0}, "on_each_pair's_order": {"agree": 1, "disagree": 0}, "mean_difference": -33.7, "mean_absolute_difference_as_percent_of_the_mean_size": 14.2, "mean_absolute_difference_in_changes_between_members_as_percent_of_their_mean_size": 6.3}, "PBEsol against r²SCAN+rVV10": {"on_each_member's_sign": {"agree": 2, "disagree": 0}, "on_each_pair's_order": {"agree": 1, "disagree": 0}, "mean_difference": -33.4, "mean_absolute_difference_as_percent_of_the_mean_size": 14.5, "mean_absolute_difference_in_changes_between_members_as_percent_of_their_mean_size": 14.5}, "LDA against r²SCAN+rVV10": {"on_each_member's_sign": {"agree": 2, "disagree": 0}, "on_each_pair's_order": {"agree": 1, "disagree": 0}, "mean_difference": -59.7, "mean_absolute_difference_as_percent_of_the_mean_size": 25.2, "mean_absolute_difference_in_changes_between_members_as_percent_of_their_mean_size": 5.0}, "one-shot HSE06 against r²SCAN+rVV10": {"on_each_member's_sign": {"agree": 2, "disagree": 0}, "on_each_pair's_order": {"agree": 1, "disagree": 0}, "mean_difference": -25.5, "mean_absolute_difference_as_percent_of_the_mean_size": 17.6, "mean_absolute_difference_in_changes_between_members_as_percent_of_their_mean_size": 17.6}}}, {"quantity": "the energy of the change from the bare film, against free HF at 0 K, in eV for each (HF taken up)", "methods_and_checks": ["Single points, in VASP unless another code is named, on r²SCAN+rVV10 structures that the learned potential PET-MAD searched, at 0 K with static nuclei. One-shot HSE06 is HSE06's energy and levels on r²SCAN+rVV10's orbitals, without self-consistency. It hasn't been checked against measurements. A search with twice the effort, from another seed, found a lower form, by over 0.02 J/m², in 3 of 34 films with an ending or moved ions that keep their phase. The largest gain was 0.09 J/m², or 8% of their mean surface energy. The records give the forms so found, but a film with no such start may have missed as much."], "members": [{"member": "1 × (HF taken up) on each face", "note": "A film that we count as having left this phase is 0.10 J/m² lower in r²SCAN+rVV10. Its faces have over 11 μC/cm² of uncancelled charge. Any faces with which it leaves its phase are passed over, so its faces needn't be those that it has at other thicknesses. The bare film that its change counts from is only metastable, 0.36 J/m² over one that has left the phase, in r²SCAN+rVV10.", "r²SCAN+rVV10": -2.709, "r²SCAN": -2.613, "PBEsol": -2.439, "LDA": -2.713, "one-shot HSE06": -2.477}, {"member": "3 × (HF taken up) on each face", "note": "Its faces have over 11 μC/cm² of uncancelled charge. The bare film that its change counts from is only metastable, 0.36 J/m² over one that has left the phase, in r²SCAN+rVV10.", "r²SCAN+rVV10": -2.169, "r²SCAN": -2.057, "PBEsol": -1.896, "LDA": -2.234, "one-shot HSE06": -1.869}], "agreement": {"margin": 0.03, "all methods": {"on_each_member's_sign": {"agree": 2, "disagree": 0}, "on_each_pair's_order": {"agree": 1, "disagree": 0}}, "r²SCAN against r²SCAN+rVV10": {"on_each_member's_sign": {"agree": 2, "disagree": 0}, "on_each_pair's_order": {"agree": 1, "disagree": 0}, "mean_difference": 0.104, "mean_absolute_difference_as_percent_of_the_mean_size": 4.3, "mean_absolute_difference_in_changes_between_members_as_percent_of_their_mean_size": 3.0}, "PBEsol against r²SCAN+rVV10": {"on_each_member's_sign": {"agree": 2, "disagree": 0}, "on_each_pair's_order": {"agree": 1, "disagree": 0}, "mean_difference": 0.272, "mean_absolute_difference_as_percent_of_the_mean_size": 11.1, "mean_absolute_difference_in_changes_between_members_as_percent_of_their_mean_size": 0.6}, "LDA against r²SCAN+rVV10": {"on_each_member's_sign": {"agree": 2, "disagree": 0}, "on_each_pair's_order": {"agree": 1, "disagree": 0}, "mean_difference": -0.0345, "mean_absolute_difference_as_percent_of_the_mean_size": 1.4, "mean_absolute_difference_in_changes_between_members_as_percent_of_their_mean_size": 11.3}, "one-shot HSE06 against r²SCAN+rVV10": {"on_each_member's_sign": {"agree": 2, "disagree": 0}, "on_each_pair's_order": {"agree": 1, "disagree": 0}, "mean_difference": 0.266, "mean_absolute_difference_as_percent_of_the_mean_size": 10.9, "mean_absolute_difference_in_changes_between_members_as_percent_of_their_mean_size": 12.6}}}, {"quantity": "the film's energy over the compound's usual crystal, against free HCl at 0 K, in meV per cation", "methods_and_checks": ["Single points, in VASP unless another code is named, on r²SCAN+rVV10 structures that the learned potential PET-MAD searched, at 0 K with static nuclei. One-shot HSE06 is HSE06's energy and levels on r²SCAN+rVV10's orbitals, without self-consistency. It hasn't been checked against measurements. A search with twice the effort, from another seed, found a lower form, by over 0.02 J/m², in 3 of 34 films with an ending or moved ions that keep their phase. The largest gain was 0.09 J/m², or 8% of their mean surface energy. The records give the forms so found, but a film with no such start may have missed as much."], "members": [{"member": "1 × (HCl taken up) on each face", "note": "A film that we count as having left this phase is 0.11 J/m² lower in r²SCAN+rVV10. Its faces have over 11 μC/cm² of uncancelled charge. Any faces with which it leaves its phase are passed over, so its faces needn't be those that it has at other thicknesses. The bare film that its change counts from is only metastable, 0.36 J/m² over one that has left the phase, in r²SCAN+rVV10.", "r²SCAN+rVV10": 351.2, "r²SCAN": 311.0, "PBEsol": 289.1, "LDA": 306.5, "one-shot HSE06": 288.0}, {"member": "3 × (HCl taken up) on each face", "note": "A film that we count as having left this phase is 0.04 J/m² lower in r²SCAN+rVV10. Its faces have over 11 μC/cm² of uncancelled charge. The bare film that its change counts from is only metastable, 0.36 J/m² over one that has left the phase, in r²SCAN+rVV10. Some of its molecules are on no cation, and its levels depend on how those are turned, so they aren't compared.", "r²SCAN+rVV10": 53.6, "r²SCAN": 68.1, "PBEsol": 37.2, "LDA": -44.0, "one-shot HSE06": 87.7}], "agreement": {"margin": 3.0, "all methods": {"on_each_member's_sign": {"agree": 1, "disagree": 1}, "on_each_pair's_order": {"agree": 1, "disagree": 0}}, "r²SCAN against r²SCAN+rVV10": {"on_each_member's_sign": {"agree": 2, "disagree": 0}, "on_each_pair's_order": {"agree": 1, "disagree": 0}, "mean_difference": -12.8, "mean_absolute_difference_as_percent_of_the_mean_size": 13.5, "mean_absolute_difference_in_changes_between_members_as_percent_of_their_mean_size": 18.4}, "PBEsol against r²SCAN+rVV10": {"on_each_member's_sign": {"agree": 2, "disagree": 0}, "on_each_pair's_order": {"agree": 1, "disagree": 0}, "mean_difference": -39.2, "mean_absolute_difference_as_percent_of_the_mean_size": 19.4, "mean_absolute_difference_in_changes_between_members_as_percent_of_their_mean_size": 15.4}, "LDA against r²SCAN+rVV10": {"on_each_member's_sign": {"agree": 1, "disagree": 1}, "on_each_pair's_order": {"agree": 1, "disagree": 0}, "mean_difference": -71.1, "mean_absolute_difference_as_percent_of_the_mean_size": 35.2, "mean_absolute_difference_in_changes_between_members_as_percent_of_their_mean_size": 17.8}, "one-shot HSE06 against r²SCAN+rVV10": {"on_each_member's_sign": {"agree": 2, "disagree": 0}, "on_each_pair's_order": {"agree": 1, "disagree": 0}, "mean_difference": -14.5, "mean_absolute_difference_as_percent_of_the_mean_size": 24.0, "mean_absolute_difference_in_changes_between_members_as_percent_of_their_mean_size": 32.7}}}, {"quantity": "the energy of the change from the bare film, against free HCl at 0 K, in eV for each (HCl taken up)", "methods_and_checks": ["Single points, in VASP unless another code is named, on r²SCAN+rVV10 structures that the learned potential PET-MAD searched, at 0 K with static nuclei. One-shot HSE06 is HSE06's energy and levels on r²SCAN+rVV10's orbitals, without self-consistency. It hasn't been checked against measurements. A search with twice the effort, from another seed, found a lower form, by over 0.02 J/m², in 3 of 34 films with an ending or moved ions that keep their phase. The largest gain was 0.09 J/m², or 8% of their mean surface energy. The records give the forms so found, but a film with no such start may have missed as much."], "members": [{"member": "1 × (HCl taken up) on each face", "note": "A film that we count as having left this phase is 0.11 J/m² lower in r²SCAN+rVV10. Its faces have over 11 μC/cm² of uncancelled charge. Any faces with which it leaves its phase are passed over, so its faces needn't be those that it has at other thicknesses. The bare film that its change counts from is only metastable, 0.36 J/m² over one that has left the phase, in r²SCAN+rVV10.", "r²SCAN+rVV10": -2.546, "r²SCAN": -2.382, "PBEsol": -2.231, "LDA": -2.526, "one-shot HSE06": -2.282}, {"member": "3 × (HCl taken up) on each face", "note": "A film that we count as having left this phase is 0.04 J/m² lower in r²SCAN+rVV10. Its faces have over 11 μC/cm² of uncancelled charge. The bare film that its change counts from is only metastable, 0.36 J/m² over one that has left the phase, in r²SCAN+rVV10. Some of its molecules are on no cation, and its levels depend on how those are turned, so they aren't compared.", "r²SCAN+rVV10": -1.642, "r²SCAN": -1.442, "PBEsol": -1.415, "LDA": -1.776, "one-shot HSE06": -1.295}], "agreement": {"margin": 0.03, "all methods": {"on_each_member's_sign": {"agree": 2, "disagree": 0}, "on_each_pair's_order": {"agree": 1, "disagree": 0}}, "r²SCAN against r²SCAN+rVV10": {"on_each_member's_sign": {"agree": 2, "disagree": 0}, "on_each_pair's_order": {"agree": 1, "disagree": 0}, "mean_difference": 0.182, "mean_absolute_difference_as_percent_of_the_mean_size": 8.7, "mean_absolute_difference_in_changes_between_members_as_percent_of_their_mean_size": 4.0}, "PBEsol against r²SCAN+rVV10": {"on_each_member's_sign": {"agree": 2, "disagree": 0}, "on_each_pair's_order": {"agree": 1, "disagree": 0}, "mean_difference": 0.271, "mean_absolute_difference_as_percent_of_the_mean_size": 12.9, "mean_absolute_difference_in_changes_between_members_as_percent_of_their_mean_size": 9.7}, "LDA against r²SCAN+rVV10": {"on_each_member's_sign": {"agree": 2, "disagree": 0}, "on_each_pair's_order": {"agree": 1, "disagree": 0}, "mean_difference": -0.057, "mean_absolute_difference_as_percent_of_the_mean_size": 3.7, "mean_absolute_difference_in_changes_between_members_as_percent_of_their_mean_size": 17.0}, "one-shot HSE06 against r²SCAN+rVV10": {"on_each_member's_sign": {"agree": 2, "disagree": 0}, "on_each_pair's_order": {"agree": 1, "disagree": 0}, "mean_difference": 0.305, "mean_absolute_difference_as_percent_of_the_mean_size": 14.6, "mean_absolute_difference_in_changes_between_members_as_percent_of_their_mean_size": 9.2}}}, {"quantity": "the film's energy over the compound's usual crystal, against free NH3 at 0 K, in meV per cation", "methods_and_checks": ["Single points, in VASP unless another code is named, on r²SCAN+rVV10 structures that the learned potential PET-MAD searched, at 0 K with static nuclei. One-shot HSE06 is HSE06's energy and levels on r²SCAN+rVV10's orbitals, without self-consistency. r²SCAN+rVV10's adsorption energies of water, with no vibrations, against 10 heats measured on oxides' powders: 39% off on average (our mark is 25%), and 10 are too large in size; the changes between them are 59% off (mark 50%), and 26 of 33 go the right way. This missed our marks. r²SCAN+rVV10's adsorption energies of water and ammonia, with no vibrations, against 6 from thermal desorption off single faces of TiO2 and MgO: 24% off on average (our mark is 25%), and 5 are too large in size; the changes between them are 40% off (mark 50%), and 6 of 6 go the right way. This met our marks. r²SCAN+rVV10's surface energies with water, against 7 measured on powders: 62% off on average (our mark is 25%), and 0 are too large in size; the changes between them are 92% off (mark 50%), and 13 of 17 go the right way. This missed our marks. A search with twice the effort, from another seed, found a lower form, by over 0.02 J/m², in 3 of 34 films with an ending or moved ions that keep their phase. The largest gain was 0.09 J/m², or 8% of their mean surface energy. The records give the forms so found, but a film with no such start may have missed as much."], "members": [{"member": "1 × (NH3 taken up) on each face", "note": "A film that we count as having left this phase is 0.27 J/m² lower in r²SCAN+rVV10. Its faces have over 11 μC/cm² of uncancelled charge. Any faces with which it leaves its phase are passed over, so its faces needn't be those that it has at other thicknesses. The bare film that its change counts from is only metastable, 0.36 J/m² over one that has left the phase, in r²SCAN+rVV10.", "r²SCAN+rVV10": 480.9, "r²SCAN": 439.9, "PBEsol": 407.1, "LDA": 418.2, "one-shot HSE06": 417.6}, {"member": "3 × (NH3 taken up) on each face", "note": "A film that we count as having left this phase is 0.01 J/m² lower in r²SCAN+rVV10. Its faces have over 11 μC/cm² of uncancelled charge. The bare film that its change counts from is only metastable, 0.36 J/m² over one that has left the phase, in r²SCAN+rVV10. Some of its molecules are on no cation, and its levels depend on how those are turned, so they aren't compared.", "r²SCAN+rVV10": 219.4, "r²SCAN": 222.8, "PBEsol": 182.7, "LDA": 103.1, "one-shot HSE06": 242.0}], "agreement": {"margin": 3.0, "all methods": {"on_each_member's_sign": {"agree": 2, "disagree": 0}, "on_each_pair's_order": {"agree": 1, "disagree": 0}}, "r²SCAN against r²SCAN+rVV10": {"on_each_member's_sign": {"agree": 2, "disagree": 0}, "on_each_pair's_order": {"agree": 1, "disagree": 0}, "mean_difference": -18.8, "mean_absolute_difference_as_percent_of_the_mean_size": 6.3, "mean_absolute_difference_in_changes_between_members_as_percent_of_their_mean_size": 17.0}, "PBEsol against r²SCAN+rVV10": {"on_each_member's_sign": {"agree": 2, "disagree": 0}, "on_each_pair's_order": {"agree": 1, "disagree": 0}, "mean_difference": -55.2, "mean_absolute_difference_as_percent_of_the_mean_size": 15.8, "mean_absolute_difference_in_changes_between_members_as_percent_of_their_mean_size": 14.2}, "LDA against r²SCAN+rVV10": {"on_each_member's_sign": {"agree": 2, "disagree": 0}, "on_each_pair's_order": {"agree": 1, "disagree": 0}, "mean_difference": -89.5, "mean_absolute_difference_as_percent_of_the_mean_size": 25.6, "mean_absolute_difference_in_changes_between_members_as_percent_of_their_mean_size": 20.5}, "one-shot HSE06 against r²SCAN+rVV10": {"on_each_member's_sign": {"agree": 2, "disagree": 0}, "on_each_pair's_order": {"agree": 1, "disagree": 0}, "mean_difference": -20.3, "mean_absolute_difference_as_percent_of_the_mean_size": 12.3, "mean_absolute_difference_in_changes_between_members_as_percent_of_their_mean_size": 32.8}}}, {"quantity": "the energy of the change from the bare film, against free NH3 at 0 K, in eV for each (NH3 taken up)", "methods_and_checks": ["Single points, in VASP unless another code is named, on r²SCAN+rVV10 structures that the learned potential PET-MAD searched, at 0 K with static nuclei. One-shot HSE06 is HSE06's energy and levels on r²SCAN+rVV10's orbitals, without self-consistency. r²SCAN+rVV10's adsorption energies of water, with no vibrations, against 10 heats measured on oxides' powders: 39% off on average (our mark is 25%), and 10 are too large in size; the changes between them are 59% off (mark 50%), and 26 of 33 go the right way. This missed our marks. r²SCAN+rVV10's adsorption energies of water and ammonia, with no vibrations, against 6 from thermal desorption off single faces of TiO2 and MgO: 24% off on average (our mark is 25%), and 5 are too large in size; the changes between them are 40% off (mark 50%), and 6 of 6 go the right way. This met our marks. r²SCAN+rVV10's surface energies with water, against 7 measured on powders: 62% off on average (our mark is 25%), and 0 are too large in size; the changes between them are 92% off (mark 50%), and 13 of 17 go the right way. This missed our marks. A search with twice the effort, from another seed, found a lower form, by over 0.02 J/m², in 3 of 34 films with an ending or moved ions that keep their phase. The largest gain was 0.09 J/m², or 8% of their mean surface energy. The records give the forms so found, but a film with no such start may have missed as much."], "members": [{"member": "1 × (NH3 taken up) on each face", "note": "A film that we count as having left this phase is 0.27 J/m² lower in r²SCAN+rVV10. Its faces have over 11 μC/cm² of uncancelled charge. Any faces with which it leaves its phase are passed over, so its faces needn't be those that it has at other thicknesses. The bare film that its change counts from is only metastable, 0.36 J/m² over one that has left the phase, in r²SCAN+rVV10.", "r²SCAN+rVV10": -1.509, "r²SCAN": -1.351, "PBEsol": -1.287, "LDA": -1.632, "one-shot HSE06": -1.246}, {"member": "3 × (NH3 taken up) on each face", "note": "A film that we count as having left this phase is 0.01 J/m² lower in r²SCAN+rVV10. Its faces have over 11 μC/cm² of uncancelled charge. The bare film that its change counts from is only metastable, 0.36 J/m² over one that has left the phase, in r²SCAN+rVV10. Some of its molecules are on no cation, and its levels depend on how those are turned, so they aren't compared.", "r²SCAN+rVV10": -1.2, "r²SCAN": -1.029, "PBEsol": -1.027, "LDA": -1.384, "one-shot HSE06": -0.884}], "agreement": {"margin": 0.03, "all methods": {"on_each_member's_sign": {"agree": 2, "disagree": 0}, "on_each_pair's_order": {"agree": 1, "disagree": 0}}, "r²SCAN against r²SCAN+rVV10": {"on_each_member's_sign": {"agree": 2, "disagree": 0}, "on_each_pair's_order": {"agree": 1, "disagree": 0}, "mean_difference": 0.164, "mean_absolute_difference_as_percent_of_the_mean_size": 12.1, "mean_absolute_difference_in_changes_between_members_as_percent_of_their_mean_size": 4.2}, "PBEsol against r²SCAN+rVV10": {"on_each_member's_sign": {"agree": 2, "disagree": 0}, "on_each_pair's_order": {"agree": 1, "disagree": 0}, "mean_difference": 0.198, "mean_absolute_difference_as_percent_of_the_mean_size": 14.6, "mean_absolute_difference_in_changes_between_members_as_percent_of_their_mean_size": 15.9}, "LDA against r²SCAN+rVV10": {"on_each_member's_sign": {"agree": 2, "disagree": 0}, "on_each_pair's_order": {"agree": 1, "disagree": 0}, "mean_difference": -0.153, "mean_absolute_difference_as_percent_of_the_mean_size": 11.3, "mean_absolute_difference_in_changes_between_members_as_percent_of_their_mean_size": 19.7}, "one-shot HSE06 against r²SCAN+rVV10": {"on_each_member's_sign": {"agree": 2, "disagree": 0}, "on_each_pair's_order": {"agree": 1, "disagree": 0}, "mean_difference": 0.289, "mean_absolute_difference_as_percent_of_the_mean_size": 21.4, "mean_absolute_difference_in_changes_between_members_as_percent_of_their_mean_size": 17.2}}}, {"quantity": "the film's energy over the compound's usual crystal, against free HF and H2O at 0 K, in meV per cation", "methods_and_checks": ["Single points, in VASP unless another code is named, on r²SCAN+rVV10 structures that the learned potential PET-MAD searched, at 0 K with static nuclei. One-shot HSE06 is HSE06's energy and levels on r²SCAN+rVV10's orbitals, without self-consistency. It hasn't been checked against measurements. A search with twice the effort, from another seed, found a lower form, by over 0.02 J/m², in 3 of 34 films with an ending or moved ions that keep their phase. The largest gain was 0.09 J/m², or 8% of their mean surface energy. The records give the forms so found, but a film with no such start may have missed as much."], "members": [{"member": "1 × (O replaced by 2 F) on each face", "note": "A film that we count as having left this phase is 0.05 J/m² lower in r²SCAN+rVV10. Its faces have over 11 μC/cm² of uncancelled charge. The bare film that its change counts from is only metastable, 0.36 J/m² over one that has left the phase, in r²SCAN+rVV10.", "r²SCAN+rVV10": 281.6, "r²SCAN": 225.7, "PBEsol": 218.2, "LDA": 246.8, "one-shot HSE06": 208.6}, {"member": "2 × (O replaced by 2 F) on each face", "note": "Its faces have over 11 μC/cm² of uncancelled charge. The bare film that its change counts from is only metastable, 0.36 J/m² over one that has left the phase, in r²SCAN+rVV10.", "r²SCAN+rVV10": 29.5, "r²SCAN": -17.0, "PBEsol": 7.6, "LDA": 3.2, "one-shot HSE06": -6.6}, {"member": "3 × (O replaced by 2 F) on each face", "note": "A film that we count as having left this phase is 0.02 J/m² lower in r²SCAN+rVV10. Its faces have over 11 μC/cm² of uncancelled charge. It lies on another cut of the crystal than the one that breaks the fewest bonds, on which it ended higher or left its phase. Its cut leaves part of a rumpled layer on each face, so each of its layers here joins parts of two. Like films may lie on either cut, and a difference between them can be mainly due to that. The bare film that its change counts from lies on another cut of the crystal, so that change includes rearranging the film from one cut to the other. The bare film that its change counts from is only metastable, 0.36 J/m² over one that has left the phase, in r²SCAN+rVV10.", "r²SCAN+rVV10": -159.2, "r²SCAN": -198.7, "PBEsol": -140.7, "LDA": -182.4, "one-shot HSE06": -156.7}], "agreement": {"margin": 3.0, "all methods": {"on_each_member's_sign": {"agree": 2, "disagree": 1}, "on_each_pair's_order": {"agree": 3, "disagree": 0}}, "r²SCAN against r²SCAN+rVV10": {"on_each_member's_sign": {"agree": 2, "disagree": 1}, "on_each_pair's_order": {"agree": 3, "disagree": 0}, "mean_difference": -47.3, "mean_absolute_difference_as_percent_of_the_mean_size": 30.2, "mean_absolute_difference_in_changes_between_members_as_percent_of_their_mean_size": 3.7}, "PBEsol against r²SCAN+rVV10": {"on_each_member's_sign": {"agree": 3, "disagree": 0}, "on_each_pair's_order": {"agree": 3, "disagree": 0}, "mean_difference": -22.3, "mean_absolute_difference_as_percent_of_the_mean_size": 22.1, "mean_absolute_difference_in_changes_between_members_as_percent_of_their_mean_size": 18.6}, "LDA against r²SCAN+rVV10": {"on_each_member's_sign": {"agree": 3, "disagree": 0}, "on_each_pair's_order": {"agree": 3, "disagree": 0}, "mean_difference": -28.1, "mean_absolute_difference_as_percent_of_the_mean_size": 17.9, "mean_absolute_difference_in_changes_between_members_as_percent_of_their_mean_size": 2.6}, "one-shot HSE06 against r²SCAN+rVV10": {"on_each_member's_sign": {"agree": 2, "disagree": 1}, "on_each_pair's_order": {"agree": 3, "disagree": 0}, "mean_difference": -35.5, "mean_absolute_difference_as_percent_of_the_mean_size": 23.7, "mean_absolute_difference_in_changes_between_members_as_percent_of_their_mean_size": 17.1}}}, {"quantity": "the energy of the change from the bare film, against free HF and H2O at 0 K, in eV for each (O replaced by 2 F)", "methods_and_checks": ["Single points, in VASP unless another code is named, on r²SCAN+rVV10 structures that the learned potential PET-MAD searched, at 0 K with static nuclei. One-shot HSE06 is HSE06's energy and levels on r²SCAN+rVV10's orbitals, without self-consistency. It hasn't been checked against measurements. A search with twice the effort, from another seed, found a lower form, by over 0.02 J/m², in 3 of 34 films with an ending or moved ions that keep their phase. The largest gain was 0.09 J/m², or 8% of their mean surface energy. The records give the forms so found, but a film with no such start may have missed as much."], "members": [{"member": "1 × (O replaced by 2 F) on each face", "note": "A film that we count as having left this phase is 0.05 J/m² lower in r²SCAN+rVV10. Its faces have over 11 μC/cm² of uncancelled charge. The bare film that its change counts from is only metastable, 0.36 J/m² over one that has left the phase, in r²SCAN+rVV10.", "r²SCAN+rVV10": -3.103, "r²SCAN": -3.064, "PBEsol": -2.798, "LDA": -3.003, "one-shot HSE06": -2.918}, {"member": "2 × (O replaced by 2 F) on each face", "note": "Its faces have over 11 μC/cm² of uncancelled charge. The bare film that its change counts from is only metastable, 0.36 J/m² over one that has left the phase, in r²SCAN+rVV10.", "r²SCAN+rVV10": -2.56, "r²SCAN": -2.503, "PBEsol": -2.242, "LDA": -2.476, "one-shot HSE06": -2.32}, {"member": "3 × (O replaced by 2 F) on each face", "note": "A film that we count as having left this phase is 0.02 J/m² lower in r²SCAN+rVV10. Its faces have over 11 μC/cm² of uncancelled charge. It lies on another cut of the crystal than the one that breaks the fewest bonds, on which it ended higher or left its phase. Its cut leaves part of a rumpled layer on each face, so each of its layers here joins parts of two. Like films may lie on either cut, and a difference between them can be mainly due to that. The bare film that its change counts from lies on another cut of the crystal, so that change includes rearranging the film from one cut to the other. The bare film that its change counts from is only metastable, 0.36 J/m² over one that has left the phase, in r²SCAN+rVV10.", "r²SCAN+rVV10": -2.21, "r²SCAN": -2.153, "PBEsol": -1.89, "LDA": -2.146, "one-shot HSE06": -1.947}], "agreement": {"margin": 0.03, "all methods": {"on_each_member's_sign": {"agree": 3, "disagree": 0}, "on_each_pair's_order": {"agree": 3, "disagree": 0}}, "r²SCAN against r²SCAN+rVV10": {"on_each_member's_sign": {"agree": 3, "disagree": 0}, "on_each_pair's_order": {"agree": 3, "disagree": 0}, "mean_difference": 0.051, "mean_absolute_difference_as_percent_of_the_mean_size": 1.9, "mean_absolute_difference_in_changes_between_members_as_percent_of_their_mean_size": 2.0}, "PBEsol against r²SCAN+rVV10": {"on_each_member's_sign": {"agree": 3, "disagree": 0}, "on_each_pair's_order": {"agree": 3, "disagree": 0}, "mean_difference": 0.314, "mean_absolute_difference_as_percent_of_the_mean_size": 12.0, "mean_absolute_difference_in_changes_between_members_as_percent_of_their_mean_size": 1.7}, "LDA against r²SCAN+rVV10": {"on_each_member's_sign": {"agree": 3, "disagree": 0}, "on_each_pair's_order": {"agree": 3, "disagree": 0}, "mean_difference": 0.0827, "mean_absolute_difference_as_percent_of_the_mean_size": 3.2, "mean_absolute_difference_in_changes_between_members_as_percent_of_their_mean_size": 4.0}, "one-shot HSE06 against r²SCAN+rVV10": {"on_each_member's_sign": {"agree": 3, "disagree": 0}, "on_each_pair's_order": {"agree": 3, "disagree": 0}, "mean_difference": 0.229, "mean_absolute_difference_as_percent_of_the_mean_size": 8.7, "mean_absolute_difference_in_changes_between_members_as_percent_of_their_mean_size": 8.7}}}, {"quantity": "the film's energy over the compound's usual crystal, against free NH3 and H2O at 0 K, in meV per cation", "methods_and_checks": ["Single points, in VASP unless another code is named, on r²SCAN+rVV10 structures that the learned potential PET-MAD searched, at 0 K with static nuclei. One-shot HSE06 is HSE06's energy and levels on r²SCAN+rVV10's orbitals, without self-consistency. It hasn't been checked against measurements. A search with twice the effort, from another seed, found a lower form, by over 0.02 J/m², in 3 of 34 films with an ending or moved ions that keep their phase. The largest gain was 0.09 J/m², or 8% of their mean surface energy. The records give the forms so found, but a film with no such start may have missed as much."], "members": [{"member": "1 × (O replaced by NH) on each face", "note": "A film that we count as having left this phase is 0.30 J/m² lower in r²SCAN+rVV10. Its faces have over 11 μC/cm² of uncancelled charge. Any faces with which it leaves its phase are passed over, so its faces needn't be those that it has at other thicknesses. The bare film that its change counts from is only metastable, 0.36 J/m² over one that has left the phase, in r²SCAN+rVV10.", "r²SCAN+rVV10": 800.8, "r²SCAN": 744.8, "PBEsol": 684.4, "LDA": 736.9, "one-shot HSE06": 695.4, "HSE06": 693.5}, {"member": "3 × (O replaced by NH) on each face", "note": "A film that we count as having left this phase is 0.02 J/m² lower in r²SCAN+rVV10. Its faces have over 11 μC/cm² of uncancelled charge. The bare film that its change counts from is only metastable, 0.36 J/m² over one that has left the phase, in r²SCAN+rVV10.", "r²SCAN+rVV10": 1028.6, "r²SCAN": 979.5, "PBEsol": 892.3, "LDA": 956.9, "one-shot HSE06": 911.4, "HSE06": 909.3}, {"member": "1 × (3 O replaced by 2 N) on each face", "note": "Its faces have over 11 μC/cm² of uncancelled charge. The bare film that its change counts from is only metastable, 0.36 J/m² over one that has left the phase, in r²SCAN+rVV10.", "r²SCAN+rVV10": 1200.1, "r²SCAN": 1124.8, "PBEsol": 1026.2, "LDA": 1141.6, "one-shot HSE06": 1025.2, "HSE06": 1023.2}], "agreement": {"margin": 3.0, "all methods": {"on_each_member's_sign": {"agree": 3, "disagree": 0}, "on_each_pair's_order": {"agree": 3, "disagree": 0}}, "r²SCAN against r²SCAN+rVV10": {"on_each_member's_sign": {"agree": 3, "disagree": 0}, "on_each_pair's_order": {"agree": 3, "disagree": 0}, "mean_difference": -60.1, "mean_absolute_difference_as_percent_of_the_mean_size": 6.0, "mean_absolute_difference_in_changes_between_members_as_percent_of_their_mean_size": 6.6}, "PBEsol against r²SCAN+rVV10": {"on_each_member's_sign": {"agree": 3, "disagree": 0}, "on_each_pair's_order": {"agree": 3, "disagree": 0}, "mean_difference": -142.0, "mean_absolute_difference_as_percent_of_the_mean_size": 14.1, "mean_absolute_difference_in_changes_between_members_as_percent_of_their_mean_size": 14.4}, "LDA against r²SCAN+rVV10": {"on_each_member's_sign": {"agree": 3, "disagree": 0}, "on_each_pair's_order": {"agree": 3, "disagree": 0}, "mean_difference": -64.7, "mean_absolute_difference_as_percent_of_the_mean_size": 6.4, "mean_absolute_difference_in_changes_between_members_as_percent_of_their_mean_size": 3.3}, "one-shot HSE06 against r²SCAN+rVV10": {"on_each_member's_sign": {"agree": 3, "disagree": 0}, "on_each_pair's_order": {"agree": 3, "disagree": 0}, "mean_difference": -132.0, "mean_absolute_difference_as_percent_of_the_mean_size": 13.1, "mean_absolute_difference_in_changes_between_members_as_percent_of_their_mean_size": 17.4}, "HSE06 against r²SCAN+rVV10": {"on_each_member's_sign": {"agree": 3, "disagree": 0}, "on_each_pair's_order": {"agree": 3, "disagree": 0}, "mean_difference": -134.0, "mean_absolute_difference_as_percent_of_the_mean_size": 13.3, "mean_absolute_difference_in_changes_between_members_as_percent_of_their_mean_size": 17.4}}}, {"quantity": "the energy of the change from the bare film, against free NH3 and H2O at 0 K, in eV for each (O replaced by NH)", "methods_and_checks": ["Single points, in VASP unless another code is named, on r²SCAN+rVV10 structures that the learned potential PET-MAD searched, at 0 K with static nuclei. One-shot HSE06 is HSE06's energy and levels on r²SCAN+rVV10's orbitals, without self-consistency. It hasn't been checked against measurements. A search with twice the effort, from another seed, found a lower form, by over 0.02 J/m², in 3 of 34 films with an ending or moved ions that keep their phase. The largest gain was 0.09 J/m², or 8% of their mean surface energy. The records give the forms so found, but a film with no such start may have missed as much."], "members": [{"member": "1 × (O replaced by NH) on each face", "note": "A film that we count as having left this phase is 0.30 J/m² lower in r²SCAN+rVV10. Its faces have over 11 μC/cm² of uncancelled charge. Any faces with which it leaves its phase are passed over, so its faces needn't be those that it has at other thicknesses. The bare film that its change counts from is only metastable, 0.36 J/m² over one that has left the phase, in r²SCAN+rVV10.", "r²SCAN+rVV10": 1.051, "r²SCAN": 1.088, "PBEsol": 0.931, "LDA": 0.918, "one-shot HSE06": 0.977, "HSE06": 0.974}, {"member": "3 × (O replaced by NH) on each face", "note": "A film that we count as having left this phase is 0.02 J/m² lower in r²SCAN+rVV10. Its faces have over 11 μC/cm² of uncancelled charge. The bare film that its change counts from is only metastable, 0.36 J/m² over one that has left the phase, in r²SCAN+rVV10.", "r²SCAN+rVV10": 0.958, "r²SCAN": 0.989, "PBEsol": 0.865, "LDA": 0.893, "one-shot HSE06": 0.902, "HSE06": 0.9}], "agreement": {"margin": 0.03, "all methods": {"on_each_member's_sign": {"agree": 2, "disagree": 0}, "on_each_pair's_order": {"agree": 0, "disagree": 0, "too_close_to_tell": 1}}, "r²SCAN against r²SCAN+rVV10": {"on_each_member's_sign": {"agree": 2, "disagree": 0}, "on_each_pair's_order": {"agree": 1, "disagree": 0}, "mean_difference": 0.034, "mean_absolute_difference_as_percent_of_the_mean_size": 3.4, "mean_absolute_difference_in_changes_between_members_as_percent_of_their_mean_size": 6.5}, "PBEsol against r²SCAN+rVV10": {"on_each_member's_sign": {"agree": 2, "disagree": 0}, "on_each_pair's_order": {"agree": 1, "disagree": 0}, "mean_difference": -0.106, "mean_absolute_difference_as_percent_of_the_mean_size": 10.6, "mean_absolute_difference_in_changes_between_members_as_percent_of_their_mean_size": 29.0}, "LDA against r²SCAN+rVV10": {"on_each_member's_sign": {"agree": 2, "disagree": 0}, "on_each_pair's_order": {"agree": 0, "disagree": 0, "too_close_to_tell": 1}, "mean_difference": -0.099, "mean_absolute_difference_as_percent_of_the_mean_size": 9.9, "mean_absolute_difference_in_changes_between_members_as_percent_of_their_mean_size": 73.1}, "one-shot HSE06 against r²SCAN+rVV10": {"on_each_member's_sign": {"agree": 2, "disagree": 0}, "on_each_pair's_order": {"agree": 1, "disagree": 0}, "mean_difference": -0.065, "mean_absolute_difference_as_percent_of_the_mean_size": 6.5, "mean_absolute_difference_in_changes_between_members_as_percent_of_their_mean_size": 19.4}, "HSE06 against r²SCAN+rVV10": {"on_each_member's_sign": {"agree": 2, "disagree": 0}, "on_each_pair's_order": {"agree": 1, "disagree": 0}, "mean_difference": -0.0675, "mean_absolute_difference_as_percent_of_the_mean_size": 6.7, "mean_absolute_difference_in_changes_between_members_as_percent_of_their_mean_size": 20.4}}}, {"quantity": "the film's energy over the compound's usual crystal, against free O2 at 0 K, in meV per cation", "methods_and_checks": ["Single points, in VASP unless another code is named, on r²SCAN+rVV10 structures that the learned potential PET-MAD searched, at 0 K with static nuclei. One-shot HSE06 is HSE06's energy and levels on r²SCAN+rVV10's orbitals, without self-consistency. It hasn't been checked against measurements. A search with twice the effort, from another seed, found a lower form, by over 0.02 J/m², in 3 of 34 films with an ending or moved ions that keep their phase. The largest gain was 0.09 J/m², or 8% of their mean surface energy. The records give the forms so found, but a film with no such start may have missed as much."], "members": [{"member": "1 × (O added as a peroxide) on each face", "note": "A film that we count as having left this phase is 0.34 J/m² lower in r²SCAN+rVV10. Its faces have over 11 μC/cm² of uncancelled charge. Any faces with which it leaves its phase are passed over, so its faces needn't be those that it has at other thicknesses. The bare film that its change counts from is only metastable, 0.36 J/m² over one that has left the phase, in r²SCAN+rVV10.", "r²SCAN+rVV10": 668.6, "r²SCAN": 622.2, "PBEsol": 566.4, "LDA": 583.0, "one-shot HSE06": 605.9, "HSE06": 603.8}, {"member": "3 × (O added as a peroxide) on each face", "note": "Its faces have over 11 μC/cm² of uncancelled charge. The bare film that its change counts from is only metastable, 0.36 J/m² over one that has left the phase, in r²SCAN+rVV10.", "r²SCAN+rVV10": 808.0, "r²SCAN": 786.7, "PBEsol": 695.6, "LDA": 637.2, "one-shot HSE06": 798.0}], "agreement": {"margin": 3.0, "all methods": {"on_each_member's_sign": {"agree": 2, "disagree": 0}, "on_each_pair's_order": {"agree": 1, "disagree": 0}}, "r²SCAN against r²SCAN+rVV10": {"on_each_member's_sign": {"agree": 2, "disagree": 0}, "on_each_pair's_order": {"agree": 1, "disagree": 0}, "mean_difference": -33.8, "mean_absolute_difference_as_percent_of_the_mean_size": 4.6, "mean_absolute_difference_in_changes_between_members_as_percent_of_their_mean_size": 18.0}, "PBEsol against r²SCAN+rVV10": {"on_each_member's_sign": {"agree": 2, "disagree": 0}, "on_each_pair's_order": {"agree": 1, "disagree": 0}, "mean_difference": -107.0, "mean_absolute_difference_as_percent_of_the_mean_size": 14.5, "mean_absolute_difference_in_changes_between_members_as_percent_of_their_mean_size": 7.3}, "LDA against r²SCAN+rVV10": {"on_each_member's_sign": {"agree": 2, "disagree": 0}, "on_each_pair's_order": {"agree": 1, "disagree": 0}, "mean_difference": -128.0, "mean_absolute_difference_as_percent_of_the_mean_size": 17.4, "mean_absolute_difference_in_changes_between_members_as_percent_of_their_mean_size": 61.1}, "one-shot HSE06 against r²SCAN+rVV10": {"on_each_member's_sign": {"agree": 2, "disagree": 0}, "on_each_pair's_order": {"agree": 1, "disagree": 0}, "mean_difference": -36.4, "mean_absolute_difference_as_percent_of_the_mean_size": 4.9, "mean_absolute_difference_in_changes_between_members_as_percent_of_their_mean_size": 37.8}}}, {"quantity": "the energy of the change from the bare film, against free O2 at 0 K, in eV for each (O added as a peroxide)", "methods_and_checks": ["Single points, in VASP unless another code is named, on r²SCAN+rVV10 structures that the learned potential PET-MAD searched, at 0 K with static nuclei. One-shot HSE06 is HSE06's energy and levels on r²SCAN+rVV10's orbitals, without self-consistency. It hasn't been checked against measurements. A search with twice the effort, from another seed, found a lower form, by over 0.02 J/m², in 3 of 34 films with an ending or moved ions that keep their phase. The largest gain was 0.09 J/m², or 8% of their mean surface energy. The records give the forms so found, but a film with no such start may have missed as much."], "members": [{"member": "1 × (O added as a peroxide) on each face", "note": "A film that we count as having left this phase is 0.34 J/m² lower in r²SCAN+rVV10. Its faces have over 11 μC/cm² of uncancelled charge. Any faces with which it leaves its phase are passed over, so its faces needn't be those that it has at other thicknesses. The bare film that its change counts from is only metastable, 0.36 J/m² over one that has left the phase, in r²SCAN+rVV10.", "r²SCAN+rVV10": -0.007, "r²SCAN": 0.108, "PBEsol": -0.012, "LDA": -0.313, "one-shot HSE06": 0.261, "HSE06": 0.256}, {"member": "3 × (O added as a peroxide) on each face", "note": "Its faces have over 11 μC/cm² of uncancelled charge. The bare film that its change counts from is only metastable, 0.36 J/m² over one that has left the phase, in r²SCAN+rVV10.", "r²SCAN+rVV10": 0.369, "r²SCAN": 0.475, "PBEsol": 0.34, "LDA": 0.04, "one-shot HSE06": 0.599}], "agreement": {"margin": 0.03, "all methods": {"on_each_member's_sign": {"agree": 1, "disagree": 1}, "on_each_pair's_order": {"agree": 1, "disagree": 0}}, "r²SCAN against r²SCAN+rVV10": {"on_each_member's_sign": {"agree": 1, "disagree": 0, "too_close_to_tell": 1}, "on_each_pair's_order": {"agree": 1, "disagree": 0}, "mean_difference": 0.11, "mean_absolute_difference_as_percent_of_the_mean_size": 58.8, "mean_absolute_difference_in_changes_between_members_as_percent_of_their_mean_size": 2.4}, "PBEsol against r²SCAN+rVV10": {"on_each_member's_sign": {"agree": 1, "disagree": 0, "too_close_to_tell": 1}, "on_each_pair's_order": {"agree": 1, "disagree": 0}, "mean_difference": -0.017, "mean_absolute_difference_as_percent_of_the_mean_size": 9.0, "mean_absolute_difference_in_changes_between_members_as_percent_of_their_mean_size": 6.4}, "LDA against r²SCAN+rVV10": {"on_each_member's_sign": {"agree": 1, "disagree": 0, "too_close_to_tell": 1}, "on_each_pair's_order": {"agree": 1, "disagree": 0}, "mean_difference": -0.318, "mean_absolute_difference_as_percent_of_the_mean_size": 168.9, "mean_absolute_difference_in_changes_between_members_as_percent_of_their_mean_size": 6.1}, "one-shot HSE06 against r²SCAN+rVV10": {"on_each_member's_sign": {"agree": 1, "disagree": 0, "too_close_to_tell": 1}, "on_each_pair's_order": {"agree": 1, "disagree": 0}, "mean_difference": 0.249, "mean_absolute_difference_as_percent_of_the_mean_size": 132.4, "mean_absolute_difference_in_changes_between_members_as_percent_of_their_mean_size": 10.1}}}]}